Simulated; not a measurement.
{"formula": "W2Fe21P6", "space_group": "Fm-3m", "property": "magnetic ground state among collinear orders", "method": {"name": "r²SCAN", "program": "dft", "known_error": "On metals of V to Ni other than oxides and halides in our tests, it told rightly whether a magnet has a net moment or is an antiferromagnet in 82 of 96, made strong magnets' net moments 14% too large on average, and gave moments to 13 of 22 that have no magnetic order. Its competing phases and elements may have used any of our builds. Put on one zero, their energies agreed within 0.13 meV per atom in nine of ten, but about one magnetic run in fifty ended in another state."}, "notes": ["The moments are spins alone, and a site's is that within a sphere whose radius is about 0.4 of its atom's shortest bond.", "A label such as Fe1 counts that element's sites, in the structure's order.", "The values with spin–orbit coupling rest on a further run, with no atom moved and the spins started along c. All the others leave it out.", "Moments that are too large can reverse the polarisation's sign, as they do in iron.", "r²SCAN puts the magnetic metals Cr, Fe and Co too low in energy beside many of their compounds, so one that has been made can seem unstable, most of all where that element is among its competing phases.", "In our tests r²SCAN made most magnetic metals' net moments too large, a few by over half. A weak moment can be several times too large, and even a large one may not be real."], "caution": "Some of these results are doubtful; see the notes after them.", "structure": {"cell": {"a": 11.041}, "sites": [["W", "8c", 0.25, 0.25, 0.25], ["Fe", "4a", 0, 0, 0], ["Fe", "32f", 0.376, 0.376, 0.376], ["Fe", "48h", 0, 0.173, 0.173], ["P", "24e", 0.2813, 0, 0]], "relaxed_in": "r²SCAN", "starting_structure": "a calculated one from the Alexandria database"}, "values": {"magnetic_order": "ferromagnetic", "kind_of_order_is_decided_in_this_method": true, "net_moment_μB_per_formula_unit": 37.68, "magnetisation_T": 1.3, "site_moments_μB": {"W": -0.45, "Fe1": 3.15, "Fe2": 1.02, "Fe3": 2.52, "P": -0.09}, "spin_polarisation_at_fermi_level_percent": -81, "with_spin_orbit": {"sizes_of_spin_moments_μB": {"W": 0.44, "Fe": {"from": 1.01, "to": 3.15}}, "net_spin_moment_μB_per_formula_unit": 37.55}, "without_it_on_the_same_k_points": {"sizes_of_spin_moments_μB": {"W": 0.45, "Fe": {"from": 1.01, "to": 3.15}}, "net_spin_moment_μB_per_formula_unit": 37.5}, "list_of_orders": [{"order": "parallel spins", "energy_meV_per_magnetic_atom": 0}, {"order": "spins opposed in none of the Fe3–Fe3 pairs at 2.40 Å, none of the Fe2–Fe3 pairs at 2.68 Å and all of the Fe1–Fe3 pairs at 2.70 Å", "energy_meV_per_magnetic_atom": 56}, {"order": "spins opposed in none of the Fe3–Fe3 pairs at 2.40 Å, 3/4 of the Fe2–Fe3 pairs at 2.68 Å and half of the Fe1–Fe3 pairs at 2.70 Å", "energy_meV_per_magnetic_atom": 130}, {"order": "spins opposed in all of the Fe3–Fe3 pairs at 2.40 Å, half of the Fe2–Fe3 pairs at 2.68 Å and half of the Fe1–Fe3 pairs at 2.70 Å", "energy_meV_per_magnetic_atom": 172}]}, "ground_state": {"method": "r²SCAN", "program": "dft", "energy_above_hull_meV_per_atom": 83}, "notes_on_the_results": {"notes": ["By their coarse meshes of k-points, the list's energies can be several meV off.", "The polarisation is averaged over about 0.1 eV, and is negative since it favours the minority spin.", "The opposed moments on W are too small to count in the order's name, and over 0.5 μB they would make it ferrimagnetic.", "This is the lowest state found from 18 collinear starts. The list's distances and energies, per Fe, are from rougher runs with fewer k-points, on the structure relaxed from parallel spins. With the two compared states relaxed and with the full k-points, the best other state lies 53 meV per Fe higher. The list leaves out further states, from +139 up."]}}